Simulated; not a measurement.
{"subject": "Diffusion of P along the Σ9 (111)/(-1-15)[1-10] asymmetric tilt boundary of Cu (fcc)", "series": ["Solutes and the host's own atoms diffusing along the Σ9 (111)/(-1-15)[1-10] asymmetric tilt boundary of Cu (fcc), in which the moving element changes", "Diffusion of P along grain boundaries of Cu (fcc), in which the boundary changes", "Diffusion of P along the Σ9 (111)/(-1-15)[1-10] asymmetric tilt boundary of metals, in which the host changes"], "method": "Plane-wave PAW r²SCAN, at a cutoff of 450 eV, with no spin–orbit coupling, zero-point energy, tunnelling or entropy. The periodic cell has 216 sites and one defect, 7.6 Å from its images. Its size is fixed, as are the atoms at its second boundary, 13.3 Å away on one side and 11.8 Å on the other side. The perfect crystal's cell has 108 sites, and meshes that are about as dense. A learned potential proposed the defect's forms and the hops between them, some of several atoms at once, within about 4.5 Å of the boundary. An optimiser of ours then relaxed on r²SCAN's forces the forms that might be lowest, and the forms and saddles of the lowest routes, aiming at 0.03 eV/Å, on 3 k-points and with a Gaussian smearing of 0.25 eV. Those runs had no spin. It passed by those of the host's hops that the potential, corrected by the case's DFT results, put about 0.3 eV or more under their route's top. For some lesser hop it found only a path that stays under the route's top, and no saddle. Hops in which atoms pass from site to site in a ring round the cell were left out. Each relaxed hop was traced from end to end, in steps that move no atom by more than about 1 Å, so a short one may have no points but its ends and its top. No frequencies were calculated. Each energy is a single point on 24 k-points, with a search for lower electronic states, extrapolated from a smearing of 0.15 eV. There the program solves a few k-points and interpolates to the rest, and the search's trials take a coarser mesh. The other methods are such single points on r²SCAN's deciding structures, on 24 k-points, scaled to their own volume of Cu: PBEsol (360 eV, lengths × 0.9964) and RPBE (360 eV, lengths × 1.0269). Lengths, charges and moments are r²SCAN's. A route is a chain of hops that carries P on without end, at least partly along the named direction, and its migration barrier is its highest point over that defect's lowest form. A guest and its vacancy or extra atom travel together, within about half the cell's width, so routes on which they part are left out. Each activation energy counts from the lowest state in its own cell, so where the boundary binds the mover it can have a higher one than the crystal and still carry more. An activation energy adds the cost of forming that defect from the lowest state of P in the same cell, with the host's atoms taken from or given to the perfect crystal.", "known_errors": "In random cases without a gap, a second search, twice as hard and on another potential, changed the easiest direction's value by 0.03 eV on average (2% of the mean value), and by over 0.1 eV in 4 of 32, and the other direction's by 0.02 eV on average (1% of the mean value), and by over 0.1 eV in 3 of 32. In tests, mostly of metals' grain boundaries, a new search in a cell of about twice the area changed the easiest direction's value by 0.15 eV on average (8% of the mean value), and by over 0.1 eV in 7 of 12, and the other direction's by 0.13 eV on average (6% of the mean value), and by over 0.1 eV in 3 of 11. One ordered boundary or interface at 0 K isn't a real one, which is more disordered and has many routes.", "lab_check": "This sort missed its lab check, of activation energies in metals. Differences between guests in one metal were off by 0.41 eV, or 148% of their measured size. Differences between metals' self-diffusion were off by 0.50 eV, or 54% of their measured size. Most guests' measurements are of the triple product, which includes segregation, and were compared with the route's top over the guest in the perfect crystal. The median of three of our higher-energy boundaries stood for a polycrystal. Each was taken in its easiest direction, though a real polycrystal needs the harder ones too.", "clean_boundary": {"method": "r²SCAN", "crystal": "fcc", "sigma": 9, "disorientation_deg": 38.94, "energy_J_m2": 0.731, "excess_volume_A": 0.14, "work_of_separation_J_m2": 2.71, "roomiest_hole_radius_A": 1.91, "roomiest_hole_radius_in_the_bulk_A": 1.79, "repeat_in_coincidence_cells": 2, "found_by": "A search of 11,649 trials on interatomic potentials, ranked by the learned PET-MAD, varied the grains' slide, the boundary's number of atoms and its repeat, at the crystal's composition. r²SCAN relaxed the lowest candidates, and this is the lowest of those that ended soundly, or the simplest that ties with it. Another form lies within 3% of its energy. A candidate whose thin grains transformed to their middles fell lower, so this form is metastable in this cell."}, "doubts": ["Some of these results are doubtful; see the notes after them."], "in_the_perfect_crystal": [{"defect": "P on a site", "searched": {"PET-MAD": {"starts": 5, "forms": 1}, "r²SCAN": {"forms": 1}}, "forms": [{"form": "A", "P": {"neighbours_A": {"Cu": [2.53, 2.53, 2.53, 2.53, 2.53, 2.53, 2.53, 2.53, 2.53, 2.53, 2.53, 2.53]}, "next_atom_beyond_those_A": 3.6, "Voronoi_volume_A3": 11.4, "from_the_nearest_Cu_site_A": 0.0, "Bader_charge_e": -0.57}, "over_the_lowest_form_eV": {"r²SCAN": 0.0}}], "lowest_form_over_the_lowest_state_of_P_here_eV": {"r²SCAN": 0.0, "PBEsol": 0.0, "RPBE": 0.0}}, {"defect": "P in place of Cu, with one Cu vacancy", "searched": {"PET-MAD": {"starts": 20, "forms": 5, "paths": 9}, "r²SCAN": {"forms": 1, "paths": 2}}, "forms": [{"form": "A", "P": {"neighbours_A": {"Cu": [2.48, 2.48, 2.48, 2.48, 2.5, 2.53, 2.53, 2.53, 2.53, 2.53, 2.54]}, "next_atom_beyond_those_A": 3.59, "Voronoi_volume_A3": 12.0, "from_the_nearest_Cu_site_A": 0.01, "Bader_charge_e": -0.57}, "emptiest_Cu_site_before_it_was_emptied": {"neighbours_A": {"Cu": [2.53, 2.53, 2.53, 2.53, 2.53, 2.53, 2.53, 2.53, 2.53, 2.53, 2.53, 2.53]}, "next_atom_beyond_those_A": 3.58, "Voronoi_volume_A3": 11.4}, "nearest_atom_to_that_site_now_A": 2.47, "P_to_that_A": 2.52, "over_the_lowest_form_eV": {"r²SCAN": 0.0}}], "lowest_form_over_the_lowest_state_of_P_here_eV": {"r²SCAN": 0.89, "PBEsol": 1.01, "RPBE": 0.78}, "main_hops": [{"hop": 1, "between_forms": ["A", "A"], "atoms_that_move_A": [["P", 2.52]], "P_at_the_top": {"neighbours_A": {"Cu": [2.25, 2.25, 2.26, 2.26]}, "next_atom_beyond_those_A": 2.73, "Voronoi_volume_A3": 14.1, "Bader_charge_e": -0.41}, "top_over_its_two_ends_eV": {"r²SCAN": [0.6, 0.6]}, "top_over_the_lowest_form_eV": {"r²SCAN": 0.6}}, {"hop": 2, "between_forms": ["A", "A"], "atoms_that_move_A": [["Cu", 2.42]], "Cu_at_the_top": {"neighbours_A": {"P": [2.25], "Cu": [2.34, 2.36, 2.37, 2.68, 2.68, 2.79, 2.79]}, "next_atom_beyond_those_A": 3.22, "Voronoi_volume_A3": 14.4, "Bader_charge_e": 0.15}, "top_over_its_two_ends_eV": {"r²SCAN": [0.62, 0.62]}, "top_over_the_lowest_form_eV": {"r²SCAN": 0.62}}], "lowest_route_in_any_direction": {"hops_in_a_repeat": 4, "repeat_A": 2.53, "highest_hop": 2, "migration_barrier_eV": {"r²SCAN": 0.62, "PBEsol": 0.63, "RPBE": 0.51}}}, {"defect": "P as an interstitial, or on a site beside an interstitial Cu atom", "searched": {"PET-MAD": {"starts": 59, "forms": 5, "paths": 168}, "r²SCAN": {"forms": 1, "paths": 1, "further_tops_looked_at": 1}}, "forms": [{"form": "A", "P": {"neighbours_A": {"Cu": [2.06, 2.15, 2.15, 2.15, 2.16, 2.39]}, "next_atom_beyond_those_A": 2.72, "Voronoi_volume_A3": 9.7, "from_the_nearest_Cu_site_A": 1.21, "Bader_charge_e": -0.44}, "host_atoms_well_off_their_sites": 1, "over_the_lowest_form_eV": {"r²SCAN": 0.0}}], "lowest_form_over_the_lowest_state_of_P_here_eV": {"r²SCAN": 2.29, "PBEsol": 2.41, "RPBE": 1.87}, "main_hops": [{"hop": 1, "between_forms": ["A", "A"], "atoms_that_move_A": [["P", 1.71], ["Cu", 1.21]], "P_at_the_top": {"neighbours_A": {"Cu": [2.02, 2.02, 2.27, 2.27, 2.28, 2.28]}, "next_atom_beyond_those_A": 2.79, "Voronoi_volume_A3": 9.8, "Bader_charge_e": -0.4}, "top_over_its_two_ends_eV": {"r²SCAN": [0.63, 0.63]}, "top_over_the_lowest_form_eV": {"r²SCAN": 0.63}}], "lowest_route_in_any_direction": {"hops_in_a_repeat": 2, "repeat_A": 2.53, "highest_hop": 1, "migration_barrier_eV": {"r²SCAN": 0.63, "PBEsol": 0.64, "RPBE": 0.55}}}], "at_the_boundary": [{"defect": "P on a site", "searched": {"PET-MAD": {"starts": 42, "forms": 26}, "r²SCAN": {"forms": 2}}, "forms": [{"form": "A", "P": {"height_A": 0.34, "neighbours_A": {"Cu": [2.38, 2.38, 2.38, 2.38, 2.4, 2.41, 2.51, 2.52, 2.55, 2.56]}, "next_atom_beyond_those_A": 3.15, "Voronoi_volume_A3": 11.3, "from_the_nearest_Cu_site_A": 0.03, "Bader_charge_e": -0.56}, "over_the_lowest_form_eV": {"r²SCAN": 0.0}}, {"form": "B", "P": {"height_A": 0.36, "neighbours_A": {"Cu": [2.38, 2.38, 2.4, 2.4, 2.4, 2.44, 2.44, 2.5, 2.51, 2.55, 2.56]}, "next_atom_beyond_those_A": 3.35, "Voronoi_volume_A3": 10.7, "from_the_nearest_Cu_site_A": 0.03, "Bader_charge_e": -0.59}, "over_the_lowest_form_eV": {"r²SCAN": 0.07}}], "lowest_form_over_the_lowest_state_of_P_here_eV": {"r²SCAN": 0.0, "PBEsol": 0.0, "RPBE": 0.0}}, {"defect": "P in place of Cu, with one Cu vacancy", "searched": {"PET-MAD": {"starts": 292, "forms": 302, "paths": 474}, "r²SCAN": {"forms": 32, "paths": 20, "further_tops_looked_at": 6}}, "forms": [{"form": "A", "P": {"height_A": 0.29, "neighbours_A": {"Cu": [2.31, 2.32, 2.32, 2.36, 2.36, 2.37, 2.37, 2.37, 2.49]}, "next_atom_beyond_those_A": 3.25, "Voronoi_volume_A3": 11.0, "from_the_nearest_Cu_site_A": 0.18, "Bader_charge_e": -0.56}, "emptiest_Cu_site_before_it_was_emptied": {"height_A": 0.35, "neighbours_A": {"Cu": [2.41, 2.41, 2.42, 2.42, 2.47, 2.47, 2.52, 2.53, 2.53, 2.53]}, "next_atom_beyond_those_A": 3.04, "Voronoi_volume_A3": 11.6}, "nearest_atom_to_that_site_now_A": 2.14, "P_to_that_A": 2.57, "host_atoms_well_off_their_sites": 3, "over_the_lowest_form_eV": {"r²SCAN": 0.0}}, {"form": "B", "P": {"height_A": 2.38, "neighbours_A": {"Cu": [2.32, 2.32, 2.33, 2.35, 2.37, 2.37, 2.37, 2.39, 2.49]}, "next_atom_beyond_those_A": 3.21, "Voronoi_volume_A3": 11.0, "from_the_nearest_Cu_site_A": 0.19, "Bader_charge_e": -0.55}, "emptiest_Cu_site_before_it_was_emptied": {"height_A": 2.2, "neighbours_A": {"Cu": [2.41, 2.41, 2.45, 2.46, 2.46, 2.47, 2.47, 2.53, 2.53, 2.54, 2.54]}, "next_atom_beyond_those_A": 3.13, "Voronoi_volume_A3": 11.1}, "nearest_atom_to_that_site_now_A": 2.15, "P_to_that_A": 2.57, "host_atoms_well_off_their_sites": 3, "over_the_lowest_form_eV": {"r²SCAN": 0.0}}, {"form": "C", "P": {"height_A": 0.32, "neighbours_A": {"Cu": [2.3, 2.31, 2.36, 2.36, 2.36, 2.42, 2.46, 2.48, 2.48]}, "next_atom_beyond_those_A": 3.16, "Voronoi_volume_A3": 11.3, "from_the_nearest_Cu_site_A": 0.05, "Bader_charge_e": -0.56}, "emptiest_Cu_site_before_it_was_emptied": {"height_A": 0.35, "neighbours_A": {"Cu": [2.41, 2.41, 2.42, 2.42, 2.47, 2.47, 2.52, 2.53, 2.53, 2.53]}, "next_atom_beyond_those_A": 3.04, "Voronoi_volume_A3": 11.6}, "nearest_atom_to_that_site_now_A": 2.21, "P_to_that_A": 2.56, "over_the_lowest_form_eV": {"r²SCAN": 0.05}}, {"form": "D", "P": {"height_A": 0.09, "neighbours_A": {"Cu": [2.17, 2.17, 2.34, 2.34, 2.35, 2.35, 2.47]}, "next_atom_beyond_those_A": 3.22, "Voronoi_volume_A3": 12.5, "from_the_nearest_Cu_site_A": 1.41, "Bader_charge_e": -0.49}, "emptiest_Cu_site_before_it_was_emptied": {"height_A": 0.35, "neighbours_A": {"Cu": [2.41, 2.41, 2.42, 2.42, 2.47, 2.47, 2.52, 2.53, 2.53, 2.53]}, "next_atom_beyond_those_A": 3.04, "Voronoi_volume_A3": 11.6}, "nearest_atom_to_that_site_now_A": 1.45, "P_to_that_A": 1.45, "over_the_lowest_form_eV": {"r²SCAN": 0.54}}, {"form": "E", "P": {"height_A": 0.69, "neighbours_A": {"Cu": [2.33, 2.4, 2.45, 2.46, 2.47, 2.49, 2.62, 2.63, 2.71, 2.81]}, "next_atom_beyond_those_A": 3.13, "Voronoi_volume_A3": 12.6, "from_the_nearest_Cu_site_A": 0.37, "Bader_charge_e": -0.55}, "emptiest_Cu_site_before_it_was_emptied": {"height_A": 0.48, "neighbours_A": {"Cu": [2.43, 2.44, 2.47, 2.52, 2.52, 2.53, 2.53, 2.53, 2.53, 2.53, 2.53]}, "next_atom_beyond_those_A": 3.5, "Voronoi_volume_A3": 11.6}, "nearest_atom_to_that_site_now_A": 2.28, "P_to_that_A": 2.3, "over_the_lowest_form_eV": {"r²SCAN": 0.62}}, {"form": "F", "P": {"height_A": 0.44, "neighbours_A": {"Cu": [2.36, 2.39, 2.41, 2.45, 2.45, 2.46, 2.48, 2.52, 2.55, 2.6]}, "next_atom_beyond_those_A": 3.45, "Voronoi_volume_A3": 11.8, "from_the_nearest_Cu_site_A": 0.1, "Bader_charge_e": -0.55}, "emptiest_Cu_site_before_it_was_emptied": {"height_A": 1.01, "neighbours_A": {"Cu": [2.47, 2.47, 2.53, 2.53, 2.53, 2.53, 2.56, 2.56, 2.75, 2.75, 2.81, 2.81, 3.05, 3.13]}, "next_atom_beyond_those_A": 3.85, "Voronoi_volume_A3": 12.4}, "nearest_atom_to_that_site_now_A": 2.36, "P_to_that_A": 2.59, "over_the_lowest_form_eV": {"r²SCAN": 0.68}}, {"form": "G", "P": {"height_A": 0.74, "neighbours_A": {"Cu": [2.38, 2.44, 2.44, 2.52, 2.52, 2.56, 2.56, 2.57, 2.59, 2.62]}, "next_atom_beyond_those_A": 3.46, "Voronoi_volume_A3": 13.3, "from_the_nearest_Cu_site_A": 0.09, "Bader_charge_e": -0.53}, "emptiest_Cu_site_before_it_was_emptied": {"height_A": 1.18, "neighbours_A": {"Cu": [2.43, 2.46, 2.46, 2.53, 2.53, 2.57, 2.57, 2.66, 2.66, 2.76, 2.82, 2.82, 2.94]}, "next_atom_beyond_those_A": 3.51, "Voronoi_volume_A3": 12.3}, "nearest_atom_to_that_site_now_A": 2.35, "P_to_that_A": 2.35, "over_the_lowest_form_eV": {"r²SCAN": 0.72}}, {"form": "H", "P": {"height_A": 0.73, "neighbours_A": {"Cu": [2.34, 2.35, 2.46, 2.47, 2.5, 2.51, 2.53, 2.55, 2.56, 2.58]}, "next_atom_beyond_those_A": 3.45, "Voronoi_volume_A3": 12.1, "from_the_nearest_Cu_site_A": 0.12, "Bader_charge_e": -0.56}, "emptiest_Cu_site_before_it_was_emptied": {"height_A": 1.12, "neighbours_A": {"Cu": [2.53, 2.53, 2.53, 2.53, 2.57, 2.57, 2.6, 2.6, 2.72, 2.72, 2.82, 2.82, 2.84]}, "next_atom_beyond_those_A": 3.33, "Voronoi_volume_A3": 12.6}, "nearest_atom_to_that_site_now_A": 2.45, "P_to_that_A": 2.66, "over_the_lowest_form_eV": {"r²SCAN": 0.85}}], "main_hops": [{"hop": 1, "between_forms": ["C", "D"], "atoms_that_move_A": [["P", 1.46]], "P_at_the_top": {"height_A": 0.14, "neighbours_A": {"Cu": [2.17, 2.17, 2.29, 2.3, 2.42, 2.6, 2.61]}, "next_atom_beyond_those_A": 2.83, "Voronoi_volume_A3": 12.5, "Bader_charge_e": -0.5}, "top_over_its_two_ends_eV": {"r²SCAN": [0.53, 0.05]}, "top_over_the_lowest_form_eV": {"r²SCAN": 0.58}}, {"hop": 2, "between_forms": ["one that isn't listed", "one that isn't listed"], "atoms_that_move_A": [["Cu", 2.25]], "Cu_at_the_top": {"height_A": 1.59, "neighbours_A": {"P": [2.28], "Cu": [2.34, 2.36, 2.41, 2.43, 2.55, 2.63, 2.84]}, "next_atom_beyond_those_A": 3.01, "Voronoi_volume_A3": 13.4, "Bader_charge_e": 0.12}, "top_over_the_lowest_form_eV": {"r²SCAN": 0.6}}, {"hop": 3, "between_forms": ["one that isn't listed", "one that isn't listed"], "atoms_that_move_A": [["P", 2.58]], "P_at_the_top": {"height_A": 1.53, "neighbours_A": {"Cu": [2.21, 2.23, 2.28, 2.3, 2.54, 2.62, 2.66]}, "next_atom_beyond_those_A": 2.94, "Voronoi_volume_A3": 13.1, "Bader_charge_e": -0.44}, "top_over_the_lowest_form_eV": {"r²SCAN": 1.09}}, {"hop": 4, "between_forms": ["one that isn't listed", "H"], "atoms_that_move_A": [["Cu", 2.51], ["Cu", 1.18]], "Cu_at_the_top": {"height_A": 0.01, "neighbours_A": {"P": [2.32], "Cu": [2.44, 2.46, 2.46, 2.49, 2.5, 2.73, 2.78]}, "next_atom_beyond_those_A": 3.05, "Voronoi_volume_A3": 14.5, "Bader_charge_e": 0.12}, "top_over_the_lowest_form_eV": {"r²SCAN": 1.09}}, {"hop": 5, "between_forms": ["F", "E"], "atoms_that_move_A": [["P", 2.36]], "P_at_the_top": {"height_A": 0.63, "neighbours_A": {"Cu": [2.23, 2.29, 2.31, 2.4, 2.61, 2.66, 2.74]}, "next_atom_beyond_those_A": 3.14, "Voronoi_volume_A3": 14.5, "Bader_charge_e": -0.44}, "top_over_its_two_ends_eV": {"r²SCAN": [0.48, 0.54]}, "top_over_the_lowest_form_eV": {"r²SCAN": 1.16}}, {"hop": 6, "between_forms": ["G", "H"], "atoms_that_move_A": [["Cu", 2.8]], "Cu_at_the_top": {"height_A": 0.19, "neighbours_A": {"P": [2.25], "Cu": [2.42, 2.44, 2.45, 2.5, 2.7, 2.81, 2.87]}, "next_atom_beyond_those_A": 2.95, "Voronoi_volume_A3": 15.0, "Bader_charge_e": 0.14}, "top_over_its_two_ends_eV": {"r²SCAN": [0.45, 0.32]}, "top_over_the_lowest_form_eV": {"r²SCAN": 1.17}}], "lowest_route_along_[1-10]": {"hops_in_a_repeat": 6, "repeat_A": {"[1-10]": 2.53, "[11-2]": 0.0}, "highest_hop": 2, "migration_barrier_eV": {"r²SCAN": 0.6, "PBEsol": 0.64, "RPBE": 0.53}}, "lowest_route_along_[11-2]": {"highest_hop": 6, "migration_barrier_eV": {"r²SCAN": 1.17, "PBEsol": 1.26, "RPBE": 1.07}}}, {"defect": "P as an interstitial, or on a site beside an interstitial Cu atom", "searched": {"PET-MAD": {"starts": 271, "forms": 86, "paths": 387}, "r²SCAN": {"forms": 15, "paths": 12, "further_tops_looked_at": 6}}, "forms": [{"form": "A", "P": {"height_A": 0.0, "neighbours_A": {"Cu": [2.1, 2.19, 2.2, 2.31, 2.4, 2.41, 2.45, 2.47]}, "next_atom_beyond_those_A": 2.95, "Voronoi_volume_A3": 10.4, "from_the_nearest_Cu_site_A": 1.3, "Bader_charge_e": -0.52}, "host_atoms_well_off_their_sites": 1, "over_the_lowest_form_eV": {"r²SCAN": 0.0}}, {"form": "B", "P": {"height_A": 2.06, "neighbours_A": {"Cu": [2.14, 2.19, 2.2, 2.23, 2.31, 2.51, 2.55, 2.57, 2.6]}, "next_atom_beyond_those_A": 3.11, "Voronoi_volume_A3": 10.4, "from_the_nearest_Cu_site_A": 1.26, "Bader_charge_e": -0.53}, "host_atoms_well_off_their_sites": 1, "over_the_lowest_form_eV": {"r²SCAN": 0.06}}, {"form": "C", "P": {"height_A": 0.17, "neighbours_A": {"Cu": [2.1, 2.18, 2.22, 2.29, 2.33, 2.38, 2.45, 2.58]}, "next_atom_beyond_those_A": 2.8, "Voronoi_volume_A3": 10.4, "from_the_nearest_Cu_site_A": 1.21, "Bader_charge_e": -0.5}, "host_atoms_well_off_their_sites": 1, "over_the_lowest_form_eV": {"r²SCAN": 0.1}}, {"form": "D", "P": {"height_A": 0.35, "neighbours_A": {"Cu": [2.38, 2.39, 2.41, 2.41, 2.43, 2.45, 2.47, 2.48, 2.5, 2.52, 2.63]}, "next_atom_beyond_those_A": 3.46, "Voronoi_volume_A3": 10.9, "from_the_nearest_Cu_site_A": 0.06, "Bader_charge_e": -0.59}, "Cu_atom_farthest_off_a_site": {"height_A": 0.03, "neighbours_A": {"Cu": [2.17, 2.22, 2.33, 2.38, 2.4, 2.42, 2.48, 2.59, 2.6]}, "next_atom_beyond_those_A": 3.04, "Voronoi_volume_A3": 10.9, "from_the_nearest_Cu_site_A": 1.27}, "P_to_that_A": 3.66, "host_atoms_well_off_their_sites": 2, "over_the_lowest_form_eV": {"r²SCAN": 0.61}}], "main_hops": [{"hop": 1, "between_forms": ["B", "B"], "atoms_that_move_A": [["P", 1.04]], "P_at_the_top": {"height_A": 2.06, "neighbours_A": {"Cu": [2.15, 2.19, 2.2, 2.21, 2.32, 2.32, 2.42]}, "next_atom_beyond_those_A": 3.09, "Voronoi_volume_A3": 10.7, "Bader_charge_e": -0.49}, "top_over_its_two_ends_eV": {"r²SCAN": [0.09, 0.09]}, "top_over_the_lowest_form_eV": {"r²SCAN": 0.15}}, {"hop": 2, "between_forms": ["B", "B"], "atoms_that_move_A": [["P", 1.48]], "P_at_the_top": {"height_A": 2.05, "neighbours_A": {"Cu": [2.09, 2.19, 2.29, 2.29, 2.35, 2.36]}, "next_atom_beyond_those_A": 2.7, "Voronoi_volume_A3": 10.7, "Bader_charge_e": -0.49}, "top_over_its_two_ends_eV": {"r²SCAN": [0.11, 0.11]}, "top_over_the_lowest_form_eV": {"r²SCAN": 0.18}}, {"hop": 3, "between_forms": ["A", "D"], "atoms_that_move_A": [["Cu", 2.41], ["P", 2.29], ["Cu", 2.27]], "P_at_the_top": {"height_A": 0.02, "neighbours_A": {"Cu": [2.16, 2.17, 2.25, 2.29, 2.35, 2.39, 2.45, 2.49]}, "next_atom_beyond_those_A": 2.96, "Voronoi_volume_A3": 10.6, "Bader_charge_e": -0.51}, "top_over_its_two_ends_eV": {"r²SCAN": [1.72, 1.11]}, "top_over_the_lowest_form_eV": {"r²SCAN": 1.72}}], "lowest_route_along_[1-10]": {"hops_in_a_repeat": 2, "repeat_A": {"[1-10]": 2.53, "[11-2]": 0.0}, "highest_hop": 2, "migration_barrier_eV": {"r²SCAN": 0.18, "PBEsol": 0.15, "RPBE": 0.14}}, "lowest_route_along_[11-2]": {"hops_in_a_repeat": 12, "repeat_A": {"[1-10]": 2.53, "[11-2]": 13.14}, "highest_hop": 3, "migration_barrier_eV": {"r²SCAN": 1.72, "PBEsol": 1.84, "RPBE": 1.51}}}], "result": {"in the perfect crystal": {"carried_in_r²SCAN_by": "P in place of Cu, with one Cu vacancy", "activation_energy_eV": {"r²SCAN": 1.5, "PBEsol": 1.64, "RPBE": 1.29}}, "along [1-10]": {"carried_in_r²SCAN_by": "P as an interstitial, or on a site beside an interstitial Cu atom", "activation_energy_eV": {"r²SCAN": 0.82, "PBEsol": 0.85, "RPBE": 0.66}}, "along [11-2]": {"carried_in_r²SCAN_by": "P in place of Cu, with one Cu vacancy", "activation_energy_eV": {"r²SCAN": 1.61, "PBEsol": 1.77, "RPBE": 1.43}}, "segregation_energy_eV_negative_if_bound": {"r²SCAN": -0.5, "PBEsol": -0.47, "RPBE": -0.44}, "easiest_top_over_the_lowest_state_in_the_perfect_crystal_eV": {"r²SCAN": 0.32, "PBEsol": 0.38, "RPBE": 0.22}, "easiest_direction_less_the_perfect_crystal_eV": {"r²SCAN": -0.68, "PBEsol": -0.79, "RPBE": -0.63}, "agreement": "The methods agree on the sign. In r²SCAN, PBEsol and RPBE the activation energy is lower along the boundary. They span 0.16 eV, or 20% of the largest.", "with_the_segregation_energy_counted": {"about": "That difference plus the segregation energy is the change in the activation energy of the flux of P, while it's dilute and in equilibrium with the perfect crystal. A strongly bound one soon fills its sites, and then gains less.", "easiest_direction_less_the_perfect_crystal_eV": {"r²SCAN": -1.19, "PBEsol": -1.26, "RPBE": -1.07}, "agreement": "The methods agree on the sign. In r²SCAN, PBEsol and RPBE that flux has a lower activation energy along the boundary. They span 0.19 eV, or 15% of the largest."}, "log10_rates": {"about": "The common logarithm of (kT/h) exp(−E/kT), per second, with that activation energy as E. The prefactor is assumed, and entropies and correlation are left out, so it may be off by a few powers of ten.", "at_100_C": {"easiest direction": {"r²SCAN": 1.8, "PBEsol": 1.4, "RPBE": 4.0, "spread": 2.6}, "perfect crystal": {"r²SCAN": -7.4, "PBEsol": -9.3, "RPBE": -4.5, "spread": 4.8}}, "at_400_C": {"easiest direction": {"r²SCAN": 7.0, "PBEsol": 6.8, "RPBE": 8.2, "spread": 1.4}, "perfect crystal": {"r²SCAN": 1.9, "PBEsol": 0.9, "RPBE": 3.5, "spread": 2.6}}}}, "structures": {"of": "P as an interstitial, or on a site beside an interstitial Cu atom, at the boundary, relaxed in r²SCAN", "cell_A": [[7.5851, 0.0, 0.0], [0.0, 13.1378, 0.0], [0.0, 6.1468, 25.0538]], "boundary_at_z_A": 12.53, "symbols": "Cu Cu Cu Cu Cu Cu Cu Cu Cu Cu Cu Cu Cu Cu Cu Cu Cu Cu Cu Cu Cu Cu Cu Cu Cu Cu Cu Cu Cu Cu Cu Cu Cu Cu Cu Cu Cu Cu Cu Cu Cu Cu Cu Cu Cu Cu Cu Cu Cu Cu Cu Cu Cu Cu Cu Cu Cu Cu Cu Cu Cu Cu Cu Cu Cu Cu Cu Cu Cu Cu Cu Cu Cu Cu Cu Cu Cu Cu Cu Cu Cu Cu Cu Cu Cu Cu Cu Cu Cu Cu Cu Cu Cu Cu Cu Cu Cu Cu Cu Cu Cu Cu Cu Cu Cu Cu Cu Cu Cu Cu Cu Cu Cu Cu Cu Cu Cu Cu Cu Cu Cu Cu Cu Cu Cu Cu Cu Cu Cu Cu Cu Cu Cu Cu Cu Cu Cu Cu Cu Cu Cu Cu Cu Cu Cu Cu Cu Cu Cu Cu Cu Cu Cu Cu Cu Cu Cu Cu Cu Cu Cu Cu Cu Cu Cu Cu Cu Cu Cu Cu Cu Cu Cu Cu Cu Cu Cu Cu Cu Cu Cu Cu Cu Cu Cu Cu Cu Cu Cu Cu Cu Cu Cu Cu Cu Cu Cu Cu Cu Cu Cu Cu Cu Cu Cu Cu Cu Cu Cu Cu Cu Cu Cu Cu Cu Cu P", "lowest_form_A": [[1.9, 10.55, 0.31], [0.63, 3.9, 0.61], [0.63, 8.4, 0.72], [0.63, 12.74, 0.75], [1.9, 6.12, 0.78], [1.9, 1.79, 0.84], [0.63, 15.67, 23.06], [1.9, 9.43, 23.23], [0.63, 18.06, 23.55], [0.63, 11.55, 23.76], [1.9, 13.73, 23.87], [0.63, 7.41, 23.9], [4.42, 10.55, 0.31], [3.16, 3.9, 0.61], [3.16, 8.4, 0.72], [3.16, 12.74, 0.75], [4.42, 6.12, 0.78], [4.42, 1.79, 0.84], [3.16, 15.67, 23.06], [4.42, 9.43, 23.23], [3.16, 18.06, 23.55], [3.16, 11.55, 23.76], [4.42, 13.73, 23.87], [3.16, 7.41, 23.9], [6.95, 10.55, 0.31], [5.69, 3.9, 0.61], [5.69, 8.4, 0.72], [5.69, 12.74, 0.75], [6.95, 6.12, 0.78], [6.95, 1.79, 0.84], [5.69, 15.67, 23.06], [6.95, 9.43, 23.23], [5.69, 18.06, 23.55], [5.69, 11.55, 23.76], [6.95, 13.73, 23.87], [5.69, 7.41, 23.9], [0.64, 9.86, 2.63], [1.9, 11.99, 2.73], [1.9, 7.64, 2.75], [1.9, 3.26, 2.77], [0.64, 5.41, 2.78], [0.63, 1.04, 2.83], [1.9, 9.09, 4.74], [0.64, 11.26, 4.79], [0.64, 6.89, 4.8], [1.9, 13.43, 4.82], [0.64, 2.5, 4.84], [1.9, 4.69, 4.83], [0.64, 8.34, 6.82], [1.9, 10.49, 6.84], [0.65, 12.7, 6.89], [1.91, 6.14, 6.86], [1.9, 1.74, 6.85], [0.63, 3.94, 6.88], [1.91, 11.91, 8.9], [1.91, 7.6, 8.89], [0.64, 9.76, 8.92], [0.65, 5.39, 8.92], [0.66, 14.15, 8.97], [1.89, 3.18, 8.88], [0.64, 11.19, 10.97], [0.65, 6.88, 10.91], [1.9, 13.33, 10.96], [1.91, 4.61, 10.92], [1.91, 9.09, 11.05], [0.64, 15.57, 11.2], [1.91, 11.89, 12.95], [0.64, 5.49, 12.88], [1.91, 7.66, 13.0], [1.88, 14.47, 13.2], [0.65, 9.8, 13.43], [1.8, 3.75, 14.17], [0.65, 12.84, 14.75], [1.89, 6.14, 14.91], [0.61, 15.15, 15.38], [1.91, 8.55, 15.28], [1.9, 10.94, 15.71], [0.61, 4.4, 16.14], [1.9, 13.45, 16.77], [0.63, 6.92, 16.84], [0.64, 9.31, 17.32], [1.9, 15.86, 17.44], [0.64, 11.65, 17.89], [1.9, 5.19, 18.12], [0.64, 14.17, 18.81], [1.9, 7.65, 18.89], [0.64, 16.61, 19.46], [1.9, 10.01, 19.41], [1.9, 12.39, 19.94], [0.63, 5.89, 20.11], [1.9, 14.96, 20.86], [0.63, 8.4, 21.03], [0.63, 10.77, 21.45], [1.9, 17.3, 21.53], [0.63, 13.17, 21.9], [1.9, 6.55, 22.07], [3.16, 9.86, 2.62], [4.43, 11.99, 2.73], [4.43, 7.64, 2.75], [4.43, 3.26, 2.77], [3.16, 5.41, 2.78], [3.16, 1.04, 2.82], [4.43, 9.09, 4.74], [3.17, 11.24, 4.76], [3.17, 6.88, 4.8], [4.43, 13.43, 4.82], [3.17, 2.5, 4.82], [4.44, 4.69, 4.83], [3.17, 8.33, 6.82], [4.44, 10.5, 6.84], [3.17, 12.64, 6.82], [4.44, 6.14, 6.86], [4.45, 1.74, 6.85], [3.17, 3.94, 6.86], [4.45, 11.91, 8.9], [4.44, 7.6, 8.89], [3.18, 9.74, 8.92], [3.18, 5.39, 8.89], [3.18, 14.04, 8.79], [4.48, 3.19, 8.88], [3.18, 11.18, 10.96], [3.18, 6.9, 10.91], [4.47, 13.33, 10.96], [4.44, 4.6, 10.92], [4.44, 9.08, 11.04], [3.19, 15.37, 10.68], [4.44, 11.89, 12.94], [3.17, 5.52, 12.91], [4.43, 7.66, 12.99], [4.46, 14.47, 13.2], [3.17, 9.82, 13.42], [4.54, 3.74, 14.16], [3.17, 12.84, 14.75], [4.44, 6.14, 14.91], [3.17, 15.17, 15.39], [4.43, 8.55, 15.28], [4.43, 10.93, 15.71], [3.17, 4.43, 16.16], [4.43, 13.45, 16.77], [3.17, 6.93, 16.85], [3.17, 9.32, 17.32], [4.43, 15.86, 17.44], [3.16, 11.66, 17.89], [4.43, 5.19, 18.12], [3.16, 14.18, 18.81], [4.44, 7.65, 18.89], [3.16, 16.61, 19.46], [4.43, 10.0, 19.41], [4.42, 12.39, 19.94], [3.16, 5.89, 20.11], [4.42, 14.96, 20.86], [3.16, 8.39, 21.02], [3.16, 10.77, 21.46], [4.42, 17.3, 21.53], [3.16, 13.17, 21.9], [4.42, 6.55, 22.07], [5.69, 9.86, 2.63], [6.96, 11.99, 2.74], [6.96, 7.64, 2.75], [6.96, 3.26, 2.77], [5.69, 5.41, 2.78], [5.69, 1.04, 2.83], [6.96, 9.1, 4.75], [5.7, 11.26, 4.79], [5.7, 6.89, 4.8], [6.96, 13.44, 4.86], [5.7, 2.5, 4.83], [6.96, 4.7, 4.83], [5.7, 8.34, 6.82], [6.96, 10.52, 6.85], [5.7, 12.7, 6.89], [6.97, 6.14, 6.87], [6.96, 1.76, 6.92], [5.72, 3.94, 6.88], [6.97, 11.96, 8.93], [6.97, 7.6, 8.89], [5.71, 9.75, 8.92], [5.71, 5.39, 8.91], [5.7, 14.16, 8.97], [6.97, 3.18, 9.02], [5.72, 11.18, 10.97], [5.7, 6.88, 10.91], [6.98, 13.39, 11.0], [6.97, 4.63, 10.98], [6.97, 9.07, 11.04], [5.73, 15.57, 11.2], [6.97, 11.87, 12.95], [5.7, 5.49, 12.88], [6.96, 7.66, 12.99], [6.96, 14.41, 13.21], [5.7, 9.8, 13.43], [6.96, 3.63, 13.87], [5.7, 12.83, 14.75], [6.96, 6.08, 14.87], [5.72, 15.15, 15.38], [6.96, 8.51, 15.28], [6.96, 10.92, 15.68], [5.72, 4.4, 16.14], [6.96, 13.44, 16.77], [5.71, 6.92, 16.84], [5.7, 9.3, 17.32], [6.96, 15.84, 17.46], [5.69, 11.65, 17.89], [6.96, 5.18, 18.13], [5.69, 14.17, 18.81], [6.96, 7.65, 18.89], [5.69, 16.61, 19.46], [6.95, 10.01, 19.41], [6.95, 12.39, 19.94], [5.69, 5.89, 20.11], [6.95, 14.96, 20.86], [5.69, 8.39, 21.03], [5.69, 10.77, 21.45], [6.95, 17.3, 21.52], [5.69, 13.17, 21.9], [6.95, 6.55, 22.07], [3.16, 16.38, 12.52]], "top_of_the_easiest_route_A": [[1.9, 10.55, 0.31], [0.63, 3.9, 0.61], [0.63, 8.4, 0.72], [0.63, 12.74, 0.75], [1.9, 6.12, 0.78], [1.9, 1.79, 0.84], [0.63, 15.67, 23.06], [1.9, 9.43, 23.23], [0.63, 18.06, 23.55], [0.63, 11.55, 23.76], [1.9, 13.73, 23.87], [0.63, 7.41, 23.9], [4.42, 10.55, 0.31], [3.16, 3.9, 0.61], [3.16, 8.4, 0.72], [3.16, 12.74, 0.75], [4.42, 6.12, 0.78], [4.42, 1.79, 0.84], [3.16, 15.67, 23.06], [4.42, 9.43, 23.23], [3.16, 18.06, 23.55], [3.16, 11.55, 23.76], [4.42, 13.73, 23.87], [3.16, 7.41, 23.9], [6.95, 10.55, 0.31], [5.69, 3.9, 0.61], [5.69, 8.4, 0.72], [5.69, 12.74, 0.75], [6.95, 6.12, 0.78], [6.95, 1.79, 0.84], [5.69, 15.67, 23.06], [6.95, 9.43, 23.23], [5.69, 18.06, 23.55], [5.69, 11.55, 23.76], [6.95, 13.73, 23.87], [5.69, 7.41, 23.9], [0.63, 9.88, 2.62], [1.9, 12.0, 2.73], [1.9, 7.65, 2.75], [1.9, 3.28, 2.77], [0.63, 5.43, 2.78], [0.63, 1.06, 2.82], [1.9, 9.12, 4.74], [0.64, 11.26, 4.76], [0.64, 6.91, 4.8], [1.9, 13.46, 4.81], [0.64, 2.54, 4.81], [1.91, 4.72, 4.83], [0.64, 8.37, 6.83], [1.9, 10.53, 6.84], [0.64, 12.68, 6.8], [1.91, 6.19, 6.85], [1.92, 1.79, 6.83], [0.64, 3.99, 6.86], [1.92, 11.97, 8.89], [1.91, 7.67, 8.9], [0.64, 9.8, 8.94], [0.64, 5.49, 8.87], [0.65, 14.06, 8.75], [1.95, 3.26, 8.89], [0.64, 11.29, 10.93], [0.64, 6.97, 10.93], [1.92, 13.47, 11.0], [1.91, 4.73, 10.9], [1.91, 9.18, 11.1], [0.65, 16.25, 12.39], [1.91, 11.87, 12.93], [0.64, 5.5, 12.91], [1.91, 7.68, 13.01], [1.96, 14.38, 13.33], [0.64, 9.82, 13.5], [1.99, 3.72, 14.16], [0.64, 12.76, 14.77], [1.91, 6.1, 14.9], [0.64, 15.14, 15.36], [1.9, 8.5, 15.31], [1.9, 10.88, 15.75], [0.64, 4.39, 16.14], [1.9, 13.43, 16.77], [0.64, 6.89, 16.85], [0.64, 9.27, 17.35], [1.9, 15.83, 17.44], [0.64, 11.63, 17.9], [1.9, 5.15, 18.11], [0.64, 14.15, 18.82], [1.9, 7.62, 18.89], [0.64, 16.59, 19.46], [1.9, 9.98, 19.42], [1.9, 12.37, 19.95], [0.63, 5.86, 20.11], [1.9, 14.95, 20.87], [0.63, 8.38, 21.03], [0.63, 10.76, 21.46], [1.9, 17.28, 21.53], [0.63, 13.16, 21.9], [1.89, 6.54, 22.07], [3.16, 9.88, 2.63], [4.42, 12.01, 2.74], [4.43, 7.66, 2.76], [4.43, 3.28, 2.77], [3.16, 5.43, 2.78], [3.16, 1.06, 2.83], [4.43, 9.13, 4.75], [3.16, 11.29, 4.79], [3.17, 6.92, 4.8], [4.43, 13.48, 4.85], [3.17, 2.54, 4.83], [4.43, 4.73, 4.84], [3.17, 8.38, 6.83], [4.43, 10.56, 6.86], [3.16, 12.74, 6.88], [4.43, 6.2, 6.86], [4.43, 1.81, 6.91], [3.18, 3.99, 6.89], [4.43, 12.02, 8.91], [4.43, 7.67, 8.9], [3.18, 9.81, 8.94], [3.18, 5.46, 8.9], [3.18, 14.2, 8.95], [4.43, 3.21, 9.06], [3.17, 11.3, 10.93], [3.17, 6.97, 10.92], [4.43, 13.51, 10.99], [4.44, 4.71, 10.95], [4.43, 9.19, 11.12], [3.15, 15.71, 11.42], [4.44, 11.86, 12.92], [3.15, 5.46, 12.86], [4.43, 7.65, 13.0], [4.44, 14.36, 13.26], [3.17, 9.81, 13.51], [4.43, 3.58, 13.8], [3.18, 12.74, 14.79], [4.43, 6.04, 14.86], [3.2, 15.12, 15.39], [4.43, 8.46, 15.3], [4.43, 10.86, 15.75], [3.2, 4.37, 16.14], [4.43, 13.41, 16.79], [3.18, 6.87, 16.84], [3.17, 9.26, 17.34], [4.43, 15.82, 17.47], [3.16, 11.62, 17.9], [4.43, 5.15, 18.13], [3.16, 14.15, 18.82], [4.43, 7.62, 18.9], [3.16, 16.59, 19.47], [4.43, 9.98, 19.42], [4.43, 12.37, 19.94], [3.16, 5.86, 20.12], [4.43, 14.95, 20.87], [3.16, 8.38, 21.03], [3.16, 10.76, 21.46], [4.42, 17.28, 21.53], [3.16, 13.16, 21.9], [4.42, 6.54, 22.07], [5.69, 9.88, 2.63], [6.95, 12.0, 2.73], [6.95, 7.65, 2.75], [6.95, 3.28, 2.77], [5.69, 5.43, 2.78], [5.69, 1.06, 2.83], [6.96, 9.12, 4.74], [5.69, 11.29, 4.79], [5.69, 6.92, 4.8], [6.95, 13.46, 4.81], [5.69, 2.54, 4.83], [6.95, 4.72, 4.83], [5.69, 8.38, 6.83], [6.96, 10.53, 6.84], [5.7, 12.74, 6.87], [6.95, 6.19, 6.85], [6.95, 1.79, 6.83], [5.68, 3.99, 6.9], [6.95, 11.97, 8.89], [6.96, 7.67, 8.9], [5.69, 9.81, 8.94], [5.69, 5.46, 8.9], [5.69, 14.2, 8.95], [6.93, 3.26, 8.9], [5.7, 11.3, 10.93], [5.7, 6.97, 10.93], [6.95, 13.47, 11.0], [6.96, 4.73, 10.9], [6.96, 9.18, 11.1], [5.72, 15.71, 11.44], [6.96, 11.87, 12.93], [5.72, 5.46, 12.87], [6.96, 7.67, 13.01], [6.92, 14.38, 13.33], [5.7, 9.81, 13.51], [6.88, 3.72, 14.15], [5.69, 12.74, 14.79], [6.95, 6.1, 14.9], [5.67, 15.12, 15.39], [6.96, 8.5, 15.31], [6.96, 10.88, 15.74], [5.66, 4.37, 16.13], [6.96, 13.43, 16.77], [5.68, 6.87, 16.84], [5.69, 9.26, 17.34], [6.96, 15.83, 17.44], [5.7, 11.62, 17.9], [6.95, 5.15, 18.11], [5.7, 14.15, 18.82], [6.96, 7.62, 18.89], [5.7, 16.59, 19.47], [6.96, 9.98, 19.42], [6.96, 12.37, 19.95], [5.69, 5.86, 20.12], [6.96, 14.95, 20.87], [5.69, 8.38, 21.03], [5.69, 10.76, 21.46], [6.95, 17.28, 21.53], [5.69, 13.16, 21.9], [6.95, 6.54, 22.07], [0.65, 2.25, 10.48]]}, "notes_on_the_results": {"doubts": ["For P as an interstitial, or on a site beside an interstitial Cu atom, at the boundary: in this narrow cell it can travel through its periodic image, by a closed row of displaced atoms or by leaving a part of itself behind, which is no lone defect's route. Such forms, and the hops whose proposed paths do so, were set aside, though one such form lies 0.14 eV lower in r²SCAN, at the relaxations' settings. ", "For P as an interstitial, or on a site beside an interstitial Cu atom, at the boundary: its highest hop along [11-2] moves 3 atoms at once, by 7.0 Å in all, in a cell only 7.6 Å wide, so its barrier may depend on that width."]}, "run_times": ["search for forms and paths on the learned potential PET-MAD, 28 runs (107 to 217 atoms): 1 to 5,603 s each on 8 vCPUs (AMD EPYC, AMD EPYC 9755, Intel Xeon).", "search for forms and paths on the learned potential PET-MAD, 3 runs (215 to 217 atoms): 998 to 13,360 s each on 16 vCPUs (AMD EPYC 9755, Intel Xeon 6975P-C).", "force constants on the learned potential PET-MAD, from which DFT's optimiser starts, 33 runs (215 to 217 atoms): 84 to 823 s each on 8 vCPUs (AMD EPYC 9755).", "r²SCAN relaxations of forms, paths and saddles in the DFT code, 37 runs (215 to 217 atoms): 10 to 150 s each on one H100.", "r²SCAN single point, with a search for lower electronic states, in the DFT code, 23 runs (215 to 217 atoms): 72 to 93 s each on one H100.", "PBEsol stresses of the perfect crystal, for its lattice, in the DFT code (1 atoms): 4 s on 16 vCPUs (AMD EPYC).", "PBEsol single point, with a search for lower electronic states, in the DFT code, 11 runs (215 to 217 atoms): 27 to 45 s each on one H100.", "RPBE stresses of the perfect crystal, for its lattice, in the DFT code (1 atoms): 5 s on 16 vCPUs (AMD EPYC).", "RPBE single point, with a search for lower electronic states, in the DFT code, 11 runs (215 to 217 atoms): 29 to 45 s each on one H100.", "r²SCAN single point, with a search for lower electronic states, in the DFT code, 4 runs (107 to 216 atoms): 30 to 69 s each on one H200.", "PBEsol single point, with a search for lower electronic states, in the DFT code (216 atoms): 28 s on one H200.", "RPBE single point, with a search for lower electronic states, in the DFT code (216 atoms): 29 s on one H200.", "r²SCAN relaxations of forms, paths and saddles in the DFT code, 8 runs (107 to 109 atoms): 58 to 1,344 s each on 8 vCPUs (AMD EPYC).", "r²SCAN single point, with a search for lower electronic states, in the DFT code, 4 runs (108 to 109 atoms): 359 to 371 s each on 16 vCPUs (AMD EPYC).", "PBEsol single point, with a search for lower electronic states, in the DFT code, 7 runs (107 to 109 atoms): 307 to 333 s each on 8 vCPUs (AMD EPYC).", "RPBE single point, with a search for lower electronic states, in the DFT code, 7 runs (107 to 109 atoms): 325 to 412 s each on 8 vCPUs (AMD EPYC)."]}